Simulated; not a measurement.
{"formula": "PtCOI2", "space_group": "C2/c", "property": "orbital make-up of the electronic states", "method": {"name": "r²SCAN+rVV10, with Löwdin's projections of the states", "program": "our DFT code", "known_error": "In our tests on 61 crystals, our DFT code and VASP agreed within 0.05 eV on a centre and 1 point on a share nine times in ten, but another choice of orbitals often changes a share by 10 to 60% of itself, and typically moves a centre by 0.1 eV, or by 0.3 for an early metal's d and 0.7 for a metal's p."}, "notes": ["Our DFT code projects the states on free atoms' orbitals, made orthogonal by Löwdin's method, and our own script averages over energy, so counts and shares are approximate.", "A shell's centre is the mean energy of the middle 80% of its filled states, over all its element's atoms, and its marks are the means around their 10% and 90% points. Its count includes its share of the bonds, so a formally empty shell has one too.", "What a shell has below the lowest energy that is counted, as in the 2s bands of N, O and F, is left out, so its count can be short.", "Energies are from the valence-band top, and states are counted down to −12 eV. A shell may have gaps between its marks, so its centre is a mean and needn't be a level. Weight in a distant band can pull a mark far out, and the centre too.", "The shares of the highest filled and the lowest empty state are means over any states that are degenerate with them. Those within 0.3 eV can differ, since a flatter band nearby can outweigh that state.", "The rest of the states lies in shells that aren't named, such as most elements' outer s, or in no orbital, as between the atoms. Most metals' empty p shells aren't projected on, so their neighbours' counts and shares take in part of that weight.", "These states are calculated without spin–orbit coupling, which would split I 5p and Pt 5d."], "caution": "The crystal's structure or ground state is in some doubt; see the notes after the results.", "values": {"filled_shells": {"Pt 5d": {"electrons_per_atom": 8.7, "centre_eV": -2.97, "lower_mark_eV": -6.3, "upper_mark_eV": -1.0}, "C 2p": {"electrons_per_atom": 2.1, "centre_eV": -7.03, "lower_mark_eV": -9.4, "upper_mark_eV": -4.9}, "O 2p": {"electrons_per_atom": 4.3, "centre_eV": -6.79, "lower_mark_eV": -8.9, "upper_mark_eV": -3.8}, "I 5p": {"electrons_per_atom": 5.2, "centre_eV": -1.91, "lower_mark_eV": -4.5, "upper_mark_eV": -0.3}}, "shares_within_0.3_eV_of_the_valence_band_top_percent": {"I 5p": 81, "Pt 5d": 16, "C 2p": 1, "the rest": 1}, "shares_within_0.3_eV_of_the_conduction_band_bottom_percent": {"I 5p": 45, "Pt 5d": 31, "C 2p": 5, "O 2p": 2, "the rest": 17}, "shares_of_the_highest_filled_state_percent": {"I 5p": 86, "Pt 5d": 13}, "shares_of_the_lowest_empty_state_percent": {"I 5p": 43, "Pt 5d": 31, "C 2p": 5, "O 2p": 2, "the rest": 18}}, "structure": {"cell": {"a": 10.645, "b": 8.837, "c": 12.904, "beta": 111.9}, "sites": [["Pt", "8f", 0.1782, 0.0886, 0.0782], ["C", "8f", 0.1461, 0.4327, 0.9143], ["O", "8f", 0.0365, 0.4452, 0.9063], ["I", "8f", 0.0708, 0.1235, 0.4253], ["I", "8f", 0.2391, 0.1927, 0.7739]], "relaxed_in": "r²SCAN+rVV10", "starting_structure": "a calculated one from the Materials Project"}, "ground_state": {"method": "r²SCAN+rVV10", "program": "our DFT code", "energy_above_hull_meV_per_atom": 115, "magnetic_order": "none"}, "notes_on_the_results": {"notes": ["The remaining notes are on the crystal's structure and ground state.", "In our tests on crystals of molecules, so narrow a gap in r²SCAN+rVV10 was typically 25 to 40% narrower than HSE06's."]}, "run_times": {"this_property": ["Our DFT code, r²SCAN+rVV10 single point with density of states (20 atoms, 4×4×4 k-mesh, 9×9×9 k-mesh for the density of states): 3.3 min on 16 vCPUs (Intel Xeon)."]}}